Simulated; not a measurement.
{"formula": "CuInHfS4", "space_group": "Imma", "property": "point defect", "of": {"defect": "Hf vacancy"}, "method": {"name": "r²SCAN supercell at one k-point, searched from several starting structures in PBEsol, corrected for its size, and set against HSE06's band edges", "program": "VASP 6.6.1, with our DFT code for the band edges and the permittivity, and pydefect 0.10.1 for the correction"}, "notes": ["Charges from +2 to −4 were calculated, in a supercell of 56 atoms whose images lie 10.4 Å apart. There, at one mean-value k-point, away from Γ, VASP relaxed 47 defect structures with PBEsol, and then, with r²SCAN, the best at each charge that the defect held. A relaxation stops, often at its first step in the second functional, once it is predicted to gain under 4 meV more in the first or 8 meV in the second, and that gain is counted. One that runs out of steps may have up to 50 meV left. The size correction (after Kumagai and Oba) uses a static permittivity of 16 to 31 by axis, from our DFT code's perturbation theory with r²SCAN. That functional gives this crystal a direct gap of only 0.54 eV, so the permittivity is a rough one, from a coarse k-mesh that avoids the points of high symmetry.", "At a charge of −2 or above, the vacancy's holes can bond the anions around it in many ways. So further starting structures brought those anions together, or moved one towards the empty site. The most promising new structures, if any, were also relaxed in r²SCAN, and count where it finds them clearly lower. A still lower one isn't ruled out.", "The remaining notes are on the crystal's structure and ground state.", "r²SCAN puts Cu's and Ag's filled d levels too high, so such a compound's gap is typically 0.6 to 1.1 eV too narrow, and can close."], "caution": "Some of these results are doubtful; see the notes after them.", "values": {"host_band_gap_eV": 1.3, "stable_charges": [2, 1, 0, -2, -4], "further_charges_may_be_stable": true, "transition_levels": [{"charges": "+2/+1", "above_valence_band_eV": 0.33, "below_conduction_band_eV": 0.97}, {"charges": "+1/0", "above_valence_band_eV": 0.43, "below_conduction_band_eV": 0.87}, {"charges": "0/-2", "above_valence_band_eV": 0.83, "below_conduction_band_eV": 0.47}, {"charges": "-2/-4", "above_valence_band_eV": 0.83, "below_conduction_band_eV": 0.47}], "formation_energy_with_fermi_level_at_valence_band_top_eV": {"+2": 1.84, "+1": 2.17, "0": 2.59, "-1": 4.12, "-2": 4.25, "-3": 5.48, "-4": 5.9}, "formation_energy_with_fermi_level_in_mid_gap_eV": 2.59, "growth_for_these_energies": {"favours_the_defect": "most", "chemical_potentials_from_elements_at_0_K_eV": {"Hf": -5.27}, "in_equilibrium_with": ["the phases into which the crystal would decompose, in its place", "solid HfS₂ from the Materials Project", "solid HfS₃ from the Materials Project"]}, "opposite_growth": {"chemical_potentials_from_elements_at_0_K_eV": {"Hf": -3.1}, "in_equilibrium_with": ["the phases into which the crystal would decompose, in its place", "elemental Cu", "solid HfS₂ from the Materials Project", "solid CuInS₂ from the Materials Project", "solid InS from the Materials Project"], "adds_to_formation_energy_eV": 2.17}, "unpaired_electrons": {"+2": 0, "+1": 1, "0": 0, "-2": 0, "-4": 0}, "capture_of_a_carrier": {"charge_before": 1, "captures": "electron", "zero_phonon_line_eV": 0.87, "relaxation_energy_eV": 0.57, "mean_phonon_energy_meV": null, "huang_rhys_factor": null, "classical_barrier_to_nonradiative_capture_eV": null, "emission_peak_if_radiative_eV": null, "emission_width_at_300_K_eV": null}}, "structure": {"cell": {"a": 7.321, "b": 7.398, "c": 10.643}, "sites": [["Cu", "4e", 0, 0.25, 0.6203], ["In", "4a", 0, 0, 0], ["Hf", "4c", 0.25, 0.25, 0.25], ["S", "8h", 0, 0.0093, 0.2546], ["S", "8i", 0.2469, 0.25, 0.0085]], "relaxed_in": "r²SCAN", "starting_structure": "a calculated one from the Alexandria database"}, "ground_state": {"method": "r²SCAN", "program": "our DFT code", "energy_above_hull_meV_per_atom": 26, "magnetic_order": "none"}, "notes_on_the_results": {"notes": ["Aligned by the mean electrostatic potential, HSE06's valence-band top lies 0.60 eV below r²SCAN's, and its conduction-band bottom 0.14 eV above r²SCAN's, whose gap is 0.56 eV with the supercell's settings. These values leave out spin–orbit coupling, which hardly changes the ground state's gap. Unless it is said below, a deep level stays put while those edges move, so its depth changes by that edge's shift.", "The level (0/−2) takes more than one electron at once (negative U), and there the charge −1 lies 0.70 eV higher. The level (−2/−4) takes more than one electron at once (negative U), and there the charge −3 lies 0.40 eV higher.", "At a charge of −4, its 6 nearest S (at first 2.56 Å away) move about 0.1 Å outwards. At a charge of −2, its 6 nearest S (at first 2.56 Å away) move by up to 0.2 Å outwards and 0.3 Å inwards, and two S have formed a bond of 2.15 Å. At a charge of 0, one S atom nearby moves 2.1 Å, into the empty site, and then has 2 S at 2.12 Å. At a charge of +1, with one unpaired electron and 72% of the atoms' spin on two S and one Cu, one S atom nearby moves 2.5 Å, into the empty site, and then has 2 S at 2.10 to 2.12 Å. At a charge of +2, one S atom nearby moves 3.0 Å, into the empty site, and then has 3 S at 2.09 to 2.21 Å.", "These energies put the crystal 26 meV per atom above its competing phases of other formulas, which is within the functional's error, so it is taken as level with them, which narrows the chemical potentials' range or fixes them.", "At a charge of +1 the defect can capture an electron from the conduction-band bottom, which frees 0.87 eV. The atoms then rearrange, by 23.1 amu^½ Å in mass-weighted distance, and give 0.57 eV to phonons, so the emission peaks at 0.30 eV. Of that relaxation, 0.11 eV is the correction for the cell's size, mostly for the ions' polarisation beyond it. The motion and its forces are only those within the cell. An atom moves by 1.5 Å or more, so that distance is too long if a like site lies nearer. By the forces that set off that motion, the phonons' mean energy is 21 meV, and so the Huang–Rhys factor is 27. That makes the band 0.26 eV wide at half its height in the cold, and 0.42 eV at 300 K. The two states' parabolas cross 0.04 eV up, which is the classical barrier to capture without light. Any error in HSE06's gap passes into these energies. One pair of parabolas doesn't describe so long a move, so the phonons' energy, the Huang–Rhys factor and the barrier can't be trusted. By these energies so much of what the capture frees goes to phonons that it would hardly give light, so its peak and width are only for information. In our tests in GaN, this method's emission peaks were 0.15 to 0.9 eV too low.", "With the Fermi level at the conduction-band bottom, In on Hf's site and a distant vacancy of In together cost 1.0 eV less, so there this vacancy may turn into such a pair.", "The size correction reaches 2.0 eV, so the energy at a charge of −4 is less sure. The level (+2/+1) lies inside r²SCAN's own valence band, and would leave the gap if it moved with that edge to HSE06's. The level (+1/0) lies inside r²SCAN's own valence band, and would leave the gap if it moved with that edge to HSE06's. The charge +1 is stable by only 0.05 eV, which is within this method's error, so it may not be stable at all. At a charge of +2 it has in effect become S on Hf's site beside a vacancy of S. No barrier to that change was calculated, so a plain vacancy may persist, with other levels. Only the nearest neighbours are listed, so longer bonds may be left out."], "on_the_method": {"known_error": "This sort of defect wasn't checked systematically, but donors' levels deeper than 0.1 eV were 0.4 eV from measured ones on average, and anion vacancies' 0.6 eV; formation energies were 0.5 eV off for Schottky and Frenkel pairs, nearly all in halides, and a like calculation of neutral oxygen vacancies was 0.8 eV off."}}, "run_times": {"this_property": ["Our DFT code, r²SCAN single point (14 atoms, 45 k-points): 16 s on 4 vCPUs (Intel Xeon).", "Our DFT code, HSE06 single point (14 atoms, 4×4×4 k-mesh): 1.7 min on 16 vCPUs (Intel Xeon).", "Our DFT code, r²SCAN single point with band energies (14 atoms, 4×4×4 k-mesh, bands at 4 k-points): 14 s on 4 vCPUs (Intel Xeon).", "Our DFT code, r²SCAN DFPT permittivity and Born charges with their ground state (14 atoms, 3×3×3 k-mesh): 4.8 min on 16 vCPUs (Intel Xeon).", "Our DFT code, r²SCAN DFPT Γ-point phonons with their ground state (14 atoms, 3×3×3 k-mesh): 13 min on 16 vCPUs (Intel Xeon).", "pydefect, finite-size charge corrections, 45 runs: 2 to 4 s each on 4 vCPUs, summing to 1.8 min.", "Its runs, timed or not, include those on the perfect crystal, and any on an element, but not those behind its hull of competing phases."]}}